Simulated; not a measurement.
{"formula": "Tl2HfBr4F2", "space_group": "C2/m", "property": "band gap", "method": {"name": "HSE06, without phonons or spin–orbit coupling, but for the values that name the coupling", "program": "dft"}, "notes": ["The change that spin–orbit coupling makes to the gap is from HSE06 made self-consistent with it.", "In our tests on five halides of Tl or Pb, HSE06's gap with the coupling was 0.4 to 1.0 eV narrower than the measured one.", "Coordinates of k are in the reciprocal axes of the conventional cell."], "values": {"band_gap_eV": 4.17, "gap_type": "indirect", "valence_top_at": "zone-boundary point k = (0, 0, 0.5)", "conduction_bottom_at": "Γ", "least_direct_gap_eV": 4.38, "least_direct_gap_at": "zone-boundary point k = (0, 0, 0.5)", "band_gap_with_spin_orbit_eV": 4.11, "least_direct_gap_with_spin_orbit_eV": 4.35}, "structure": {"cell": {"a": 11.436, "b": 7.449, "c": 5.71, "beta": 101.11}, "sites": [["Tl", "4i", 0.3263, 0, 0.6841], ["Hf", "2a", 0, 0, 0], ["Br", "8j", 0.104, 0.2529, 0.7927], ["F", "4i", 0.1365, 0, 0.2679]], "relaxed_in": "r²SCAN+rVV10", "starting_structure": "a calculated one from the Alexandria database"}, "ground_state": {"method": "r²SCAN+rVV10", "program": "dft", "energy_above_hull_meV_per_atom": 76, "band_gap_eV": 3.39, "band_gap_with_spin_orbit_eV": 3.35, "magnetic_order": "none"}, "notes_on_the_results": {"on_the_method": {"known_error": "In our tests on ten ionic halides to which it gave 4 to 6 eV, HSE06 was 1.1 to 2.6 eV narrower than the measured band gap."}}, "run_times": {"this_property": ["HSE06 single point with band energies (9 atoms, 36 k-points, bands at 4 k-points): 14 s on 16 vCPUs (Intel Xeon).", "HSE06 single point (9 atoms, 18 k-points): 12 s on 16 vCPUs (Intel Xeon).", "HSE06+SOC single point (9 atoms, 18 k-points): 63 s on 16 vCPUs (Intel Xeon).", "Together these used 24 vCPU-minutes."]}}